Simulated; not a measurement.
{"formula": "Cu2AuGaSe4", "space_group": "I-42m", "property": "Bader charges", "method": {"name": "r²SCAN, with Bader's analysis of the density", "program": "our DFT code", "known_error": "In our tests on over 100 crystals, our DFT code's and VASP's mean charges of an element differed by 0.01 e in the median, and by about 0.3 e at most, in perchlorates, where our DFT code's match a calculation with all the electrons."}, "notes": ["A Bader charge is not an oxidation state: in a salt it's usually smaller, and in an alloy it also counts how the atoms share the space.", "Our own script averages the atoms' charges, and gives any maximum of the density on a bond between two like atoms of a non-metal or metalloid to those atoms.", "Electrons between the atoms, as in an electride, count as an atom's unless the density has a maximum there.", "The values leave out spin–orbit coupling."], "values": {"mean_charges_e": {"Cu": 0.49, "Au": 0.09, "Ga": 1.03, "Se": -0.52}, "mean_basin_volumes_Å3": {"Cu": 14.7, "Au": 25.2, "Ga": 14.8, "Se": 27.1}}, "structure": {"cell": {"a": 5.674, "c": 11.041}, "sites": [["Cu", "4d", 0, 0.5, 0.25], ["Au", "2a", 0, 0, 0], ["Ga", "2b", 0, 0, 0.5], ["Se", "8i", 0.2399, 0.2399, 0.3665]], "relaxed_in": "r²SCAN", "starting_structure": "a calculated one from the Alexandria database"}, "ground_state": {"method": "r²SCAN", "program": "our DFT code", "energy_above_hull_meV_per_atom": 76, "magnetic_order": "none"}, "run_times": {"this_property": ["Our DFT code, r²SCAN single point with Bader charges (8 atoms, 600 k-points): 45 s on 4 vCPUs (AMD EPYC)."]}}